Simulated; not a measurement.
{"formula": "LaInSnGe", "space_group": "Pmmm", "property": "Bader charges", "method": {"name": "r²SCAN, with Bader's analysis of the density", "program": "our DFT code", "known_error": "In our tests on over 100 crystals, our DFT code's and VASP's mean charges of an element differed by 0.01 e in the median, and by about 0.3 e at most, in perchlorates, where our DFT code's match a calculation with all the electrons."}, "notes": ["A Bader charge is not an oxidation state: in a salt it's usually smaller, and in an alloy it also counts how the atoms share the space.", "Our own script averages the atoms' charges, and gives any maximum of the density on a bond between two like atoms of a non-metal or metalloid to those atoms.", "Electrons between the atoms, as in an electride, count as an atom's unless the density has a maximum there.", "The values leave out spin–orbit coupling."], "structure": {"cell": {"a": 4.496, "b": 4.612, "c": 4.914}, "sites": [["La", "1a", 0, 0, 0], ["In", "1g", 0, 0.5, 0.5], ["Sn", "1d", 0.5, 0, 0.5], ["Ge", "1f", 0.5, 0.5, 0]], "relaxed_in": "r²SCAN", "starting_structure": "a calculated one from the Alexandria database"}, "values": {"mean_charges_e": {"La": 1.33, "In": -0.13, "Sn": -0.46, "Ge": -0.74}, "mean_basin_volumes_Å3": {"La": 22.4, "In": 25.1, "Sn": 28.3, "Ge": 26.1}}, "ground_state": {"method": "r²SCAN", "program": "our DFT code", "energy_above_hull_meV_per_atom": 66, "magnetic_order": "none"}, "run_times": {"this_property": ["Our DFT code, r²SCAN single point with Bader charges (4 atoms, 2,000 k-points): 28 s on 4 vCPUs (AMD EPYC)."]}}